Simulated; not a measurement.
{"formula": "Ca5AgSn4", "space_group": "P4/mmm", "property": "orbital make-up of the electronic states", "method": {"name": "r²SCAN, with Löwdin's projections of the states", "program": "our DFT code", "known_error": "In our tests on 61 crystals, our DFT code and VASP agreed within 0.05 eV on a centre and 1 point on a share nine times in ten, but another choice of orbitals often changes a share by 10 to 60% of itself, and typically moves a centre by 0.1 eV, or by 0.3 for an early metal's d and 0.7 for a metal's p."}, "notes": ["Our DFT code projects the states on free atoms' orbitals, made orthogonal by Löwdin's method, and our own script averages over energy, so counts and shares are approximate.", "A shell's centre is the mean energy of the middle 80% of its filled states, over all its element's atoms, and its marks are the means around their 10% and 90% points. Its count includes its share of the bonds, so a formally empty shell has one too.", "Energies are from the Fermi level, and states are counted down to −12 eV, or −17 for Sn 5s and Sn 5p. A shell may have gaps between its marks, so its centre is a mean and needn't be a level. Weight in a distant band can pull a mark far out, and the centre too.", "Densities of states are of both spins, and are converged to about 5%, except beside narrow peaks and in dips. Those at the Fermi level are averaged over about 0.1 eV, so beside a steep edge they take in its tail.", "The rest of the states lies in shells that aren't named, such as most elements' outer s, or in no orbital, as between the atoms. Most metals' empty p shells aren't projected on, so their neighbours' counts and shares take in part of that weight.", "The empty d shell of Ca is projected on for the shares, and not for the counts.", "The d shell of Ca is wide enough to take in part of the neighbours' states, so its weight at the Fermi level can be too high.", "These states are calculated without spin–orbit coupling, which would split Sn 5p."], "values": {"filled_shells": {"Ag 4d": {"electrons_per_atom": 9.9, "centre_eV": -5.11, "lower_mark_eV": -5.4, "upper_mark_eV": -4.8}, "Sn 5s": {"electrons_per_atom": 1.7, "centre_eV": -7.14, "lower_mark_eV": -8.5, "upper_mark_eV": -3.7}, "Sn 5p": {"electrons_per_atom": 3.5, "centre_eV": -2.0, "lower_mark_eV": -4.3, "upper_mark_eV": -0.6}}, "states_at_the_fermi_level_per_eV_per_atom": 0.35, "mean_states_per_eV_per_atom_in_ranges_from_the_fermi_level": {"−1.5 to 0 eV": 0.45, "−0.3 to 0 eV": 0.33, "0 to 0.3 eV": 0.41, "0 to 1.5 eV": 0.47}, "shares_at_the_fermi_level_percent": {"Sn 5p": 44, "Ca 3d": 35, "Sn 5s": 6, "Ag 4d": 1, "the rest": 15}, "states_at_the_fermi_level_per_eV_per_atom_of_its_element": {"Ca 3d": 0.25, "Ag 4d": 0.018, "Sn 5s": 0.054, "Sn 5p": 0.39}}, "structure": {"cell": {"a": 3.557, "c": 21.55}, "sites": [["Ca", "1a", 0, 0, 0], ["Ca", "2g", 0, 0, 0.2075], ["Ca", "2g", 0, 0, 0.4103], ["Ag", "1d", 0.5, 0.5, 0.5], ["Sn", "2h", 0.5, 0.5, 0.1039], ["Sn", "2h", 0.5, 0.5, 0.3112]], "relaxed_in": "r²SCAN", "starting_structure": "a calculated one from the Alexandria database"}, "ground_state": {"method": "r²SCAN", "program": "our DFT code", "energy_above_hull_meV_per_atom": 90, "magnetic_order": "none"}, "notes_on_the_results": {"notes": ["Within 1.5 eV of the Fermi level the density of states, per eV and atom and averaged over about 0.1 eV, is highest (0.61) at the upper end of that range. Within 1.5 eV of the Fermi level it is lowest (0.32) at −0.30 eV."]}, "run_times": {"this_property": ["Our DFT code, r²SCAN single point with density of states, 2 runs (10 atoms, 300 k-points, 972-point k-mesh for the density of states): 19 to 24 s each on 16 vCPUs (AMD EPYC).", "Of these, the runs added for the analysis of the shells (methods run: r²SCAN) used 6.4 vCPU-minutes.", "Of these, the runs added for the analysis of the Fermi level (methods run: r²SCAN) used 5.1 vCPU-minutes.", "A calculation may also rest on runs that weren't added for it."]}}